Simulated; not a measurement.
{"formula": "Ba3(BO3)Br3", "space_group": "P-1", "property": "orbital make-up of the electronic states", "method": {"name": "r²SCAN+rVV10, with Löwdin's projections of the states", "program": "our DFT code", "known_error": "In our tests on 61 crystals, our DFT code and VASP agreed within 0.05 eV on a centre and 1 point on a share nine times in ten, but another choice of orbitals often changes a share by 10 to 60% of itself, and typically moves a centre by 0.1 eV, or by 0.3 for an early metal's d and 0.7 for a metal's p."}, "notes": ["Our DFT code projects the states on free atoms' orbitals, made orthogonal by Löwdin's method, and our own script averages over energy, so counts and shares are approximate.", "A shell's centre is the mean energy of the middle 80% of its filled states, over all its element's atoms, and its marks are the means around their 10% and 90% points. Its count includes its share of the bonds, so a formally empty shell has one too.", "What a shell has below the lowest energy that is counted, as in the 2s bands of N, O and F, is left out, so its count can be short.", "Energies are from the valence-band top, and states are counted down to −12 eV, or −17 for Ba 5p. A shell may have gaps between its marks, so its centre is a mean and needn't be a level. Weight in a distant band can pull a mark far out, and the centre too.", "The shares of the highest filled and the lowest empty state are means over any states that are degenerate with them. Those within 0.3 eV can differ, since a flatter band nearby can outweigh that state.", "The empty d shell of Ba is projected on for the shares, and not for the counts.", "The d shell of Ba is wide enough to take in part of the neighbours' states, so its weight in the filled states can be too high.", "These states are calculated without spin–orbit coupling, which would split Ba 5p and Br 4p.", "The remaining notes are on the crystal's structure and ground state.", "The gap in r²SCAN+rVV10 is typically 20 to 30% too narrow, by our tests."], "caution": "Some of these results are doubtful; see the notes after them.", "structure": {"cell": {"a": 9.222, "b": 9.263, "c": 12.924, "alpha": 92.62, "beta": 98.49, "gamma": 116.28}, "sites": [["Ba", "2i", 0.1195, 0.9732, 0.7498], ["Ba", "2i", 0.1398, 0.5044, 0.3936], ["Ba", "2i", 0.2218, 0.4504, 0.0757], ["Ba", "2i", 0.2547, 0.0741, 0.4791], ["Ba", "2i", 0.3271, 0.4882, 0.7343], ["Ba", "2i", 0.3412, 0.0141, 0.1432], ["B", "2i", 0.0766, 0.2566, 0.5515], ["B", "2i", 0.2368, 0.2408, 0.2418], ["O", "2i", 0.0159, 0.1771, 0.4503], ["O", "2i", 0.0774, 0.4032, 0.5768], ["O", "2i", 0.132, 0.311, 0.2395], ["O", "2i", 0.1488, 0.1947, 0.6267], ["O", "2i", 0.1975, 0.094, 0.2806], ["O", "2i", 0.3709, 0.3075, 0.1929], ["Br", "1a", 0, 0, 0], ["Br", "1h", 0.5, 0.5, 0.5], ["Br", "2i", 0.0235, 0.6545, 0.1608], ["Br", "2i", 0.2821, 0.7821, 0.9117], ["Br", "2i", 0.3636, 0.8113, 0.6083], ["Br", "2i", 0.3861, 0.2894, 0.9298], ["Br", "2i", 0.4493, 0.7624, 0.2907]], "relaxed_in": "r²SCAN+rVV10", "starting_structure": "a calculated one from the Materials Project"}, "values": {"filled_shells": {"Ba 5p": {"electrons_per_atom": 5.9, "centre_eV": -10.94, "lower_mark_eV": -11.3, "upper_mark_eV": -10.1}, "B 2p": {"electrons_per_atom": 1.1, "centre_eV": -3.68, "lower_mark_eV": -5.3, "upper_mark_eV": -3.2}, "O 2p": {"electrons_per_atom": 5.2, "centre_eV": -2.1, "lower_mark_eV": -4.8, "upper_mark_eV": -0.4}, "Br 4p": {"electrons_per_atom": 5.8, "centre_eV": -1.53, "lower_mark_eV": -2.3, "upper_mark_eV": -0.7}}, "shares_within_0.3_eV_of_the_valence_band_top_percent": {"O 2p": 88, "Br 4p": 5, "Ba 5d": 5, "the rest": 2}, "shares_within_0.3_eV_of_the_conduction_band_bottom_percent": {"Ba 5d": 52, "Br 4p": 2, "O 2p": 2, "B 2p": 1, "the rest": 43}, "shares_of_the_highest_filled_state_percent": {"O 2p": 90, "Ba 5d": 4, "Br 4p": 4, "the rest": 2}, "shares_of_the_lowest_empty_state_percent": {"Ba 5d": 23, "B 2p": 1, "O 2p": 1, "the rest": 74}}, "ground_state": {"method": "r²SCAN+rVV10", "program": "our DFT code", "energy_above_hull_meV_per_atom": 0, "magnetic_order": "none"}, "notes_on_the_results": {"notes": ["The highest energy at which Ba 5p holds most of the states is −10.45 eV, and the next band begins 5.30 eV above that.", "The rest of the states lies in shells that aren't named, such as most elements' outer s, or in no orbital, as between the atoms. At the conduction-band bottom it is so large that the named shells are a poor description. Most metals' empty p shells aren't projected on, so their neighbours' counts and shares take in part of that weight."]}, "run_times": {"this_property": ["Our DFT code, r²SCAN+rVV10 single point with density of states, 2 runs (40 atoms, 3×3×3 k-mesh, 245-point k-mesh for the density of states): 5.6 to 6.2 min each on 16 vCPUs (AMD EPYC).", "Of these, the runs added for the analysis of the shells (methods run: r²SCAN+rVV10) used 89 vCPU-minutes.", "Of these, the runs added for the analysis of the band edges (methods run: r²SCAN+rVV10) used 99 vCPU-minutes.", "A calculation may also rest on runs that weren't added for it."]}}